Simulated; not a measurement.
{"formula": "LaMgZn2", "space_group": "Fm-3m", "property": "surface energy and work function", "of": {"face": "(1 0 0)", "termination": "half a plane of Zn, with LaMg at 1.77 Å beneath it as cut"}, "method": {"name": "r²SCAN on a slab", "program": "dft", "known_error": "In our r²SCAN tests, work functions were 0.2 eV too low on average and up to 0.7 (37 faces of 16 crystals), and five elements' mean surface energies within 21% of measurement; compounds' are untested."}, "notes": ["The surface stress is rough: in our test on one face of a metal, it went from 0.8 to 1.9 N/m with the mesh and the thickness.", "The cut leaves half of one plane on each side, and a face that ends in a whole plane can have very different values.", "The cut breaks 16.0 La–Zn (3.06 Å), 16.0 Mg–Zn (3.06 Å) and 8.0 La–Mg (3.53 Å) bonds per nm², for the two new faces together.", "The slab is bare and stoichiometric. A learned potential (PET-OMat) chose its cut and starting positions, from which r²SCAN relaxed it. A reconstruction may have been missed, and no other thickness was tried."], "structure": {"cell": {"a": 7.062}, "sites": [["La", "4a", 0, 0, 0], ["Mg", "4b", 0.5, 0.5, 0.5], ["Zn", "8c", 0.25, 0.25, 0.25]], "relaxed_in": "r²SCAN", "starting_structure": "a calculated one from the Alexandria database", "slab": {"atoms": 32, "thickness_A": 14.1, "surface_cell": {"a": 4.99, "b": 9.99, "gamma": 90.0}}}, "values": {"surface_energy_J_per_m2": 1.16, "work_function_eV": 3.74, "tensile_surface_stress_averaged_over_directions_N_per_m": 0.9, "outer_atoms_move_out_from_slab_middle_A": {"Zn": 0.02}}, "ground_state": {"method": "r²SCAN", "program": "dft", "energy_above_hull_meV_per_atom": 0, "magnetic_order": "none"}, "notes_on_the_results": {"notes": ["Another cut of this face gives 1.15 J/m², as the mean of its two sides."]}, "run_times": {"this_property": ["The learned potential PET-OMat, first guess at the structure, which DFT may not use (4 atoms): 9 s on 4 vCPUs (AMD EPYC).", "The learned potential PET-OMat, screening and relaxations of candidate slabs, 3 runs (at most 112 atoms): from 28 s (1 face) to 87 s (8 faces) on 16 vCPUs, summing to 2.5 min.", "r²SCAN relaxation in a fixed cell, 6 runs (cell with vacuum): from 16 s (16 atoms, 64 k-points, 4 steps) to 80 s (32 atoms, 32 k-points, 5 steps) on 16 vCPUs (AMD EPYC), summing to 4.1 min.", "r²SCAN single point, 7 runs: from 14 s (16 atoms, 121 k-points, cell with vacuum) to 82 s (32 atoms, 77 k-points, cell with vacuum) on 16 vCPUs, summing to 4.5 min.", "r²SCAN single point, 4 runs: from 19 s (4 atoms, 2,299 k-points) to 43 s (16 atoms, 121 k-points, cell with vacuum) on 4 vCPUs, summing to 1.9 min.", "Together these used 3.1 vCPU-hours.", "These runs were for 6 cuts of its faces together."]}}